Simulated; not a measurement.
{"formula": "CsK2Ho(PO4)2", "space_group": "P-3m1", "property": "effective masses", "method": {"name": "r²SCAN without spin–orbit coupling or phonons, as the bare bands' conductivity masses, averaged over each edge's carriers at 300 K", "program": "Our DFT code and BoltzTraP2 26.3.1"}, "notes": ["A carrier's mass is the harmonic mean over directions.", "The distance to the next band is the least at one k-point, among the states within 0.1 eV of the edge.", "Real 4f levels, which are left out, can lie within the gap, and then take the place of a band edge.", "The remaining notes are on the crystal's structure and ground state.", "Ho is calculated as trivalent, with its 4f electrons held in the core, so their moment and levels are left out. Its PAW file is pslibrary's, regenerated with an added f projector that was set by agreement with VASP.", "The gap in r²SCAN is usually too narrow, but the 4f levels that are left out, above all Pr's and Tb's, can really lie inside a wide gap, and make the real one narrower still."], "caution": "Some of these results are doubtful; see the notes after them.", "structure": {"cell": {"a": 5.651, "c": 7.955}, "sites": [["Cs", "1a", 0, 0, 0], ["K", "2d", "1/3", "2/3", 0.254], ["Ho", "1b", 0, 0, 0.5], ["P", "2d", "1/3", "2/3", 0.7313], ["O", "2d", "1/3", "2/3", 0.9214], ["O", "6i", 0.1849, 0.8151, 0.6624]], "relaxed_in": "r²SCAN", "starting_structure": "a measured one from the Crystallography Open Database"}, "values": {"electron_mass_mₑ": 0.48, "electron_masses_by_direction_mₑ": {"in the ab plane": 0.48, "along c": 0.47}, "electron_density_of_states_mass_mₑ": 0.47, "effective_density_of_conduction_states_at_300_K_per_cm3": 8.2e+18, "conduction_bottom_at": "Γ", "distance_to_the_next_conduction_band_eV": 0.23, "hole_mass_mₑ": 5.8, "hole_masses_by_direction_mₑ": {"in the ab plane": 7.2, "along c": 4.2}, "hole_density_of_states_mass_mₑ": 11, "effective_density_of_valence_states_at_300_K_per_cm3": 9.5e+20, "valence_top_at": "A", "distance_to_the_next_valence_band_eV": 0.0}, "ground_state": {"method": "r²SCAN", "program": "our DFT code", "energy_above_hull_meV_per_atom": 0, "magnetic_order_without_4f_moments": "none"}, "notes_on_the_results": {"notes": ["Two bands meet at the valence top."], "on_the_method": {"known_error": "We have no test on bands as narrow as its holes', whose masses depend strongly on the functional, and whose real carriers often hop as small polarons."}}, "run_times": {"this_property": ["Our DFT code, r²SCAN single point with band energies (14 atoms, 48 k-points, bands at 38 k-points): 8 s on 4 vCPUs (AMD EPYC).", "Our DFT code, r²SCAN single point with band energies, 4 runs (14 atoms, 48 k-points): from 6 s (bands at 106 k-points) to 17 s (bands at 320 k-points) on 16 vCPUs (AMD EPYC), summing to 44 s.", "BoltzTraP2, band interpolation and Boltzmann transport (14 atoms, 7 bands, 337 irreducible k-points): 5 s on 4 vCPUs (Intel Xeon).", "Together these used 13 vCPU-minutes."]}}